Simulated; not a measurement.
{"formula": "InAt2", "space_group": "Pnna", "property": "barrier to an ion's migration", "of": {"ion": "At", "charge": -1, "mechanism": "vacancy", "path": "the easiest"}, "method": {"name": "a search for hops in the learned potential PET-MAD, which gave no path to be calculated in r²SCAN+rVV10", "program": "UPET 0.3.1 and ASE 3.30", "known_error": "For halide vacancies in seven simple salts in our tests, plain r²SCAN missed measured barriers by about 0.15 eV on average, and made the fluorides' too low."}, "notes": ["Within one search, any second potential only recalculates the energies, with no atom moved, and its figures aren't given here.", "The values leave out spin–orbit coupling.", "The remaining notes are on the crystal's structure and ground state.", "Nearly all the compounds of At from which the hull is built are copies of like elements' compounds, so a missing competing phase is likelier than usual.", "Spin–orbit coupling, left out unless a result names it, is strong in At. In our r²SCAN tests it raised four astatides' formation energies by 0.2 eV per At atom, lowered KAtF₄'s by as much, and narrowed the astatides' gaps by up to 0.9 eV.", "The gap in r²SCAN+rVV10 is typically 20 to 30% too narrow, by our tests.", "With spin–orbit coupling a gap in r²SCAN+rVV10 is usually too narrow, so it needn't be nearer the real one than the gap without."], "caution": "Some of these results are doubtful; see the notes after them.", "values": {"barrier_eV": null}, "structure": {"cell": {"a": 8.564, "b": 11.044, "c": 11.376}, "sites": [["In", "4c", 0.25, 0, 0.1757], ["In", "4d", 0.6485, 0.25, 0.25], ["At", "8e", 0.0131, 0.5492, 0.8204], ["At", "8e", 0.1507, 0.6995, 0.4612]], "relaxed_in": "r²SCAN+rVV10", "starting_structure": "a guess, made by putting other elements into another crystal's structure, with its cell estimated from like compounds, by learned potentials and a fit to DFT's volumes"}, "ground_state": {"method": "r²SCAN+rVV10", "program": "dft", "energy_above_hull_meV_per_atom": 8, "magnetic_order": "none"}, "notes_on_the_results": {"notes": ["No barrier is given, since in the learned potential PET-MAD the atoms round the vacancy rearrange too far for it to be followed from site to site, which can be a sign that the crystal itself is unstable. That rests on structures that the potential relaxed and DFT didn't.", "The remaining notes are on the crystal's structure and ground state.", "The crystal lies 8 meV per atom above another structure of this formula, one built by analogy with a form of GaI₂, in space group R3c.", "The ground state's band edges weren't searched for again with spin–orbit coupling, so its gap with that may be too wide."]}, "run_times": {"this_property": ["The learned potential PET-MAD, relaxations and nudged elastic bands for a vacancy's hops, unfinished (47 atoms): 13 min on 16 vCPUs (Intel Xeon)."]}}